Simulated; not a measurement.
{"formula": "Rb2TlPuSe4", "space_group": "P2/m", "property": "band gap", "method": {"name": "HSE06, without phonons or spin–orbit coupling", "program": "dft", "known_error": "In our tests HSE06 left no gap in two magnets that are measured to have one of about 1 eV or more."}, "notes": ["The calculation keeps the crystal's symmetry, so it could miss a gap that needs orbitals or charges to order, or atoms to pair.", "The remaining notes are on the crystal's structure and ground state.", "A partly filled 5f shell has several states in r²SCAN, and a calculation can end in one that is up to 0.1 eV per atom above the lowest, with another gap and another ranking of the magnetic orders.", "r²SCAN puts the filled 5f levels of plutonium too high and the empty ones too low, which can close a gap, and then makes its magnetic order unreliable.", "r²SCAN+rVV10 can give a metal moments that are too large, or that the real one lacks, and can choose the wrong order."], "caution": "The crystal's structure or ground state is in some doubt; see the notes after the results.", "structure": {"cell": {"a": 7.482, "b": 4.26, "c": 8.262, "beta": 107.92}, "sites": [["Rb", "1a", 0, 0, 0], ["Rb", "1e", 0.5, 0.5, 0], ["Tl", "1f", 0, 0.5, 0.5], ["Pu", "1g", 0.5, 0, 0.5], ["Se", "2m", 0.2415, 0, 0.6958], ["Se", "2n", 0.2804, 0.5, 0.2991]], "relaxed_in": "r²SCAN+rVV10", "starting_structure": "a calculated one from the Alexandria database"}, "values": {"band_gap_eV": 0.0}, "ground_state": {"method": "r²SCAN+rVV10", "program": "dft", "energy_above_hull_meV_per_atom": 69, "band_gap_eV": 0.0, "band_gap_with_spin_orbit_eV": 0.0, "magnetic_order": "ferromagnetic", "kind_of_order_is_decided_in_this_method": false}, "notes_on_the_results": {"notes": ["It isn't counted as a half-metal in HSE06: the minority spin has a gap of 0.67 eV, but the Fermi level lies at or beyond its upper edge.", "The remaining notes are on the crystal's structure and ground state.", "The ground state's moments on plutonium are the spins alone, without the orbital moments that spin–orbit coupling brings. The real moments on plutonium, and their order, may be quite different, or they may vanish.", "The magnetic order is undecided, since the lowest states are too close to rank with confidence.", "Spin–orbit coupling takes the ground state's density of states at the Fermi level from 0.29 to 0.53 per eV per atom. So large a change may come from a sharp peak, and is then unreliable."]}, "run_times": {"this_property": ["HSE06 single point with band energies, 2 runs (8 atoms, 72 k-points, bands at 8 k-points, spin-polarised): 8.2 to 15 min each on 16 vCPUs.", "PBEsol+U single point, 3 runs (8 atoms, 12 k-points, spin-polarised): 8 to 11 s each on 4 vCPUs (AMD EPYC), summing to 28 s.", "PBEsol+U search for the lowest filling of the orbitals (8 atoms, 12 k-points, spin-polarised, light settings): 26 s on 4 vCPUs (AMD EPYC).", "Together these used 6.3 vCPU-hours."]}}